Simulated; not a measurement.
{"series": "The ions of NbOₙF, in the gas", "what_changes": "the number of O ligands, n", "about": "These values are gathered from the members' own records, and the series may have further members that aren't given here. A pair of members is compared in the methods that have both. The methods disagree on it if two put it in opposite orders, each by more than any stated margin, and it's otherwise too close to tell if one is within that margin. Signs are counted likewise. A percentage is null where the mean size is within the margin. Agreement between methods doesn't show that they're right.", "quantities": [{"quantity": "the vertical ionisation energy, in eV", "methods_and_checks": ["Single points in PySCF, in a triple-zeta basis with diffuse functions (quadruple zeta for CCSD(T)), on ωB97X-D3(BJ) structures, with a shared spin–orbit shift and, unless the value is vertical, zero-point energy. A member may never have been made. The check that follows covers only the members that are marked as within it. On 24 measured vertical ionisation energies of transition metals' compounds (d⁰ and d¹⁰ halides and oxides, metallocenes and two carbonyls), ωB97M-V is off by a mean of 0.22 eV (2.3%), which passes the limit of 5% that was set beforehand, as do its trends."], "members": [{"member": "NbF", "note": "In r²SCAN-D4, NbF⁺ at the neutral's structure slid away from the electronic state that it started in.", "ωB97M-V": 7.25, "PBE0-D3(BJ)": 7.46, "r²SCAN-D4": 7.52, "B2GP-PLYP-D3(BJ)": 7.3, "CCSD(T)": 7.4}, {"member": "NbOF", "ωB97M-V": 8.02, "PBE0-D3(BJ)": 8.14, "r²SCAN-D4": 8.14, "B2GP-PLYP-D3(BJ)": 7.94, "CCSD(T)": 8.01}, {"member": "NbO2F", "note": "In the reference determinant of B2GP-PLYP-D3(BJ), NbO2F⁺ at the neutral's structure is a mixture of spins (⟨S²⟩ is 0.93, against 0.75 for a pure doublet), which makes B2GP-PLYP-D3(BJ) less sure.", "ωB97M-V": 11.15, "PBE0-D3(BJ)": 10.97, "r²SCAN-D4": 10.85, "B2GP-PLYP-D3(BJ)": 11.49, "CCSD(T)": 11.2}], "agreement": {"margin": 0.05, "all methods": {"on_each_member's_sign": {"agree": 3, "disagree": 0}, "on_each_pair's_order": {"agree": 3, "disagree": 0}}, "PBE0-D3(BJ) against ωB97M-V": {"on_each_member's_sign": {"agree": 3, "disagree": 0}, "on_each_pair's_order": {"agree": 3, "disagree": 0}, "mean_difference": 0.05, "mean_absolute_difference_as_percent_of_the_mean_size": 1.9, "mean_absolute_difference_in_changes_between_members_as_percent_of_their_mean_size": 10.0}, "r²SCAN-D4 against ωB97M-V": {"on_each_member's_sign": {"agree": 3, "disagree": 0}, "on_each_pair's_order": {"agree": 3, "disagree": 0}, "mean_difference": 0.03, "mean_absolute_difference_as_percent_of_the_mean_size": 2.6, "mean_absolute_difference_in_changes_between_members_as_percent_of_their_mean_size": 14.6}, "B2GP-PLYP-D3(BJ) against ωB97M-V": {"on_each_member's_sign": {"agree": 3, "disagree": 0}, "on_each_pair's_order": {"agree": 3, "disagree": 0}, "mean_difference": 0.103, "mean_absolute_difference_as_percent_of_the_mean_size": 1.8, "mean_absolute_difference_in_changes_between_members_as_percent_of_their_mean_size": 10.8}, "CCSD(T) against ωB97M-V": {"on_each_member's_sign": {"agree": 3, "disagree": 0}, "on_each_pair's_order": {"agree": 3, "disagree": 0}, "mean_difference": 0.0633, "mean_absolute_difference_as_percent_of_the_mean_size": 0.8, "mean_absolute_difference_in_changes_between_members_as_percent_of_their_mean_size": 4.1}}}, {"quantity": "the adiabatic ionisation energy, in eV", "methods_and_checks": ["Single points in PySCF, in a triple-zeta basis with diffuse functions (quadruple zeta for CCSD(T)), on ωB97X-D3(BJ) structures, with a shared spin–orbit shift and, unless the value is vertical, zero-point energy. A member may never have been made. Each ion has the lowest form that any start reached. Other isomers weren't searched for, and may lie lower. The check that follows covers only the members that are marked as within it. On 23 measured adiabatic ionisation energies of transition metals' compounds (small oxides, carbonyls, Cp compounds and three monofluorides), ωB97M-V is off by a mean of 0.22 eV (2.9%), which passes the limit of 5% that was set beforehand, as do its trends."], "members": [{"member": "NbF", "note": "In B2GP-PLYP-D3(BJ), NbF⁺ slid away from the electronic state that it started in.", "ωB97M-V": 7.2, "PBE0-D3(BJ)": 7.38, "r²SCAN-D4": 7.41, "B2GP-PLYP-D3(BJ)": 7.28, "CCSD(T)": 7.39}, {"member": "NbOF", "ωB97M-V": 7.92, "PBE0-D3(BJ)": 8.04, "r²SCAN-D4": 8.08, "B2GP-PLYP-D3(BJ)": 7.92, "CCSD(T)": 7.98}, {"member": "NbO2F", "ωB97M-V": 10.75, "PBE0-D3(BJ)": 10.63, "r²SCAN-D4": 10.53, "B2GP-PLYP-D3(BJ)": 10.93, "CCSD(T)": 10.86}], "agreement": {"margin": 0.05, "all methods": {"on_each_member's_sign": {"agree": 3, "disagree": 0}, "on_each_pair's_order": {"agree": 3, "disagree": 0}}, "PBE0-D3(BJ) against ωB97M-V": {"on_each_member's_sign": {"agree": 3, "disagree": 0}, "on_each_pair's_order": {"agree": 3, "disagree": 0}, "mean_difference": 0.06, "mean_absolute_difference_as_percent_of_the_mean_size": 1.6, "mean_absolute_difference_in_changes_between_members_as_percent_of_their_mean_size": 8.5}, "r²SCAN-D4 against ωB97M-V": {"on_each_member's_sign": {"agree": 3, "disagree": 0}, "on_each_pair's_order": {"agree": 3, "disagree": 0}, "mean_difference": 0.05, "mean_absolute_difference_as_percent_of_the_mean_size": 2.3, "mean_absolute_difference_in_changes_between_members_as_percent_of_their_mean_size": 12.1}, "B2GP-PLYP-D3(BJ) against ωB97M-V": {"on_each_member's_sign": {"agree": 3, "disagree": 0}, "on_each_pair's_order": {"agree": 3, "disagree": 0}, "mean_difference": 0.0867, "mean_absolute_difference_as_percent_of_the_mean_size": 1.0, "mean_absolute_difference_in_changes_between_members_as_percent_of_their_mean_size": 5.1}, "CCSD(T) against ωB97M-V": {"on_each_member's_sign": {"agree": 3, "disagree": 0}, "on_each_pair's_order": {"agree": 3, "disagree": 0}, "mean_difference": 0.12, "mean_absolute_difference_as_percent_of_the_mean_size": 1.4, "mean_absolute_difference_in_changes_between_members_as_percent_of_their_mean_size": 3.7}}}, {"quantity": "the adiabatic electron affinity, in eV", "methods_and_checks": ["Single points in PySCF, in a triple-zeta basis with diffuse functions (quadruple zeta for CCSD(T)), on ωB97X-D3(BJ) structures, with a shared spin–orbit shift and, unless the value is vertical, zero-point energy. A member may never have been made. Each ion has the lowest form that any start reached. Other isomers weren't searched for, and may lie lower. The check that follows covers only the members that are marked as within it. On 36 measured adiabatic electron affinities of transition metals' compounds (mostly oxides and carbonyls, with only two halides), ωB97M-V is off by a mean of 0.20 eV (9.8%), which passes the limit of 12% that was set beforehand, as do its trends."], "members": [{"member": "NbF", "note": "The methods disagree on the spin of NbF⁻: the sextet is lower in r²SCAN-D4, by up to 0.13 eV. The relaxed NbF⁻ is taken as the quartet in every method.", "ωB97M-V": 0.92, "PBE0-D3(BJ)": 0.73, "r²SCAN-D4": 0.69, "B2GP-PLYP-D3(BJ)": 0.86, "CCSD(T)": 1.05}, {"member": "NbOF", "note": "The doublet of NbOF⁻ lies too close to its quartet to be sure of its spin.", "ωB97M-V": 1.4, "PBE0-D3(BJ)": 1.44, "r²SCAN-D4": 1.39, "B2GP-PLYP-D3(BJ)": 1.34, "CCSD(T)": 1.46}, {"member": "NbO2F", "ωB97M-V": 2.28, "PBE0-D3(BJ)": 2.29, "r²SCAN-D4": 2.28, "B2GP-PLYP-D3(BJ)": 2.21, "CCSD(T)": 2.31}], "agreement": {"margin": 0.05, "all methods": {"on_each_member's_sign": {"agree": 3, "disagree": 0}, "on_each_pair's_order": {"agree": 3, "disagree": 0}}, "PBE0-D3(BJ) against ωB97M-V": {"on_each_member's_sign": {"agree": 3, "disagree": 0}, "on_each_pair's_order": {"agree": 3, "disagree": 0}, "mean_difference": -0.0467, "mean_absolute_difference_as_percent_of_the_mean_size": 5.2, "mean_absolute_difference_in_changes_between_members_as_percent_of_their_mean_size": 16.9}, "r²SCAN-D4 against ωB97M-V": {"on_each_member's_sign": {"agree": 3, "disagree": 0}, "on_each_pair's_order": {"agree": 3, "disagree": 0}, "mean_difference": -0.08, "mean_absolute_difference_as_percent_of_the_mean_size": 5.2, "mean_absolute_difference_in_changes_between_members_as_percent_of_their_mean_size": 16.9}, "B2GP-PLYP-D3(BJ) against ωB97M-V": {"on_each_member's_sign": {"agree": 3, "disagree": 0}, "on_each_pair's_order": {"agree": 3, "disagree": 0}, "mean_difference": -0.0633, "mean_absolute_difference_as_percent_of_the_mean_size": 4.1, "mean_absolute_difference_in_changes_between_members_as_percent_of_their_mean_size": 0.7}, "CCSD(T) against ωB97M-V": {"on_each_member's_sign": {"agree": 3, "disagree": 0}, "on_each_pair's_order": {"agree": 3, "disagree": 0}, "mean_difference": 0.0733, "mean_absolute_difference_as_percent_of_the_mean_size": 4.8, "mean_absolute_difference_in_changes_between_members_as_percent_of_their_mean_size": 7.4}}}, {"quantity": "the peak of the total cross section for ionisation by electrons, in Å²", "methods_and_checks": ["The binary-encounter-Bethe (BEB) model, on PySCF's Hartree–Fock orbitals with its threshold moved to DFT's ionisation energy, or on G₀W₀'s levels from ωB97X-D3(BJ). Both have core potentials beyond Ne. On 1 measured peak cross section of a transition metal's compound, BEB on Hartree–Fock's levels is off by 0.30 Å² (2.0%), but that is too few to judge."], "members": [{"member": "NbF", "BEB on Hartree–Fock's levels": 6.44, "BEB on G₀W₀'s levels": 7.76}, {"member": "NbOF", "BEB on Hartree–Fock's levels": 6.72, "BEB on G₀W₀'s levels": 8.07}, {"member": "NbO2F", "BEB on Hartree–Fock's levels": 7.47, "BEB on G₀W₀'s levels": 8.82}], "agreement": {"BEB on G₀W₀'s levels against BEB on Hartree–Fock's levels": {"on_each_member's_sign": {"agree": 3, "disagree": 0}, "on_each_pair's_order": {"agree": 3, "disagree": 0}, "mean_difference": 1.34, "mean_absolute_difference_as_percent_of_the_mean_size": 19.5, "mean_absolute_difference_in_changes_between_members_as_percent_of_their_mean_size": 2.9}}}, {"quantity": "the mean static electronic polarisability, in Å³", "methods_and_checks": ["ωB97M-V without its VV10 term, in PySCF, with all electrons in x2c-TZVPPall and diffuse functions. The polarisability is the electronic part alone, from the dipole in small static fields. The check that follows covers only the members that are marked as within it. On 16 measured polarisabilities (of hydrides, halides, three metallocenes and OsO4), ωB97M-V is off by a mean of 0.31 Å³ (3.6%), which passes the limit of 6% that was set beforehand, as do its trends."], "members": [{"member": "NbF", "ωB97M-V": 11.8}, {"member": "NbOF", "ωB97M-V": 8.95}, {"member": "NbO2F", "ωB97M-V": 5.82}]}]}